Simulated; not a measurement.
{"formula": "DyAl3", "space_group": "P6_3/mmc", "property": "Bader charges", "method": {"name": "r²SCAN, with Bader's analysis of the density", "program": "our DFT code", "known_error": "In our tests on ten compounds of lanthanides with 4f in the core, our DFT code's charge on the lanthanide was 0.03 to 0.08 e higher than VASP's, and no other element's differed by more."}, "notes": ["Sites are numbered by element in the order of the structure's list, and are given only where an element's atoms differ by 0.05 e or more.", "A Bader charge is not an oxidation state: in a salt it's usually smaller, and in an alloy it also counts how the atoms share the space.", "Our own script averages the atoms' charges, and gives any maximum of the density on a bond between two like atoms of a non-metal or metalloid to those atoms.", "Electrons between the atoms, as in an electride, count as an atom's unless the density has a maximum there.", "The remaining notes are on the crystal's structure and ground state.", "Dy is calculated as trivalent, with its 4f electrons held in the core, so their moment and levels are left out. Its PAW file is pslibrary's, regenerated with an added f projector that was set by agreement with VASP."], "values": {"mean_charges_e": {"Dy": 1.14, "Al": -0.38}, "charges_of_unlike_sites_e": {"Al1": -0.33, "Al2": -0.43}, "mean_basin_volumes_Å3": {"Dy": 17.3, "Al": 19.7}}, "structure": {"cell": {"a": 6.084, "c": 9.511}, "sites": [["Dy", "2a", 0, 0, 0], ["Dy", "2c", "1/3", "2/3", 0.25], ["Al", "6g", 0.5, 0, 0], ["Al", "6h", 0.8167, 0.6334, 0.25]], "relaxed_in": "r²SCAN", "starting_structure": "a calculated one from the Materials Project"}, "ground_state": {"method": "r²SCAN", "program": "our DFT code", "energy_above_hull_meV_per_atom": 6, "magnetic_order_without_4f_moments": "none"}, "notes_on_the_results": {"notes": ["The remaining notes are on the crystal's structure and ground state.", "The crystal lies 6 meV per atom above another structure of this formula, one from the Materials Project in space group P6_3/mmc too but with its atoms arranged differently."]}, "run_times": {"this_property": ["Our DFT code, r²SCAN single point with Bader charges (16 atoms, 384 k-points): 35 s on 4 vCPUs (AMD EPYC)."]}}